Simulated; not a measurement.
{"series": "Crystals of M2(C8H14NO2)2(OiPr)6 (C8H14NO2 is COCCN=C(C)C=C(C)[O-]; OiPr is CC(C)[O-])", "what_changes": "the metal M, or the crystal's form", "about": "These values are gathered from the members' own records, and the series may have further members that aren't given here. A pair of members is compared in the methods that have both. The methods disagree on it if two put it in opposite orders, each by more than any stated margin, and it's otherwise too close to tell if one is within that margin. Signs are counted likewise. A percentage is null where the mean size is within the margin. Agreement between methods doesn't show that they're right.", "quantities": [{"quantity": "the static energy of sublimation, in kJ/mol", "methods_and_checks": ["Plane-wave PAW DFT in VASP 6.6.1, at 520 eV, without spin–orbit coupling. rev-vdW-DF2 relaxed the crystal, with its cell and in its starting symmetry unless a mode at Γ proved clearly unstable, and the free molecule. r²SCAN-D4, r²SCAN+rVV10 and, in all but the dearest crystals, PBE0-D4 are single points on those structures. The compound is taken to stay this crystal and to evaporate whole: melting, other crystal forms, the loss of a ligand and decomposition weren't calculated, so a value doesn't show that it can be sublimed. In a check against measurements, rev-vdW-DF2 met our marks for enthalpies and temperatures, but missed our mark for changes between like compounds. They're mostly halides, carbonyls, cyclopentadienyls and β-diketonates, with no amide or alkoxide. Some vibrations, single points and gases' shapes were redone after its first scores. On 69 measured crystals the enthalpy's mean error was 13% in rev-vdW-DF2, 13% in r²SCAN-D4, 19% in r²SCAN+rVV10 and 11% in PBE0-D4, with biases of +8%, +3%, +17% and +3%. Part of that is the measurements', as two of one compound differ by 13% on average, in the 39 that have several. In rev-vdW-DF2 the change between 92 like pairs was off by 14 kJ/mol (81% of its mean size), with the right sign in 40 of the 53 changes of 10 kJ/mol or more. On 29, the kelvins at which a measured pressure is reached were off by 8%, 12%, 8% and 12%, in that order of methods, and the pressures by a mean 1.0, 1.6, 1.0 and 1.7 powers of ten. For the 16 metal-organics, hypothetical packings included, log10 of the calculated pressure over the measured one averaged +1.2, +1.9, +0.1 and +2.4, and 9 M(acac)3's entropies of sublimation were 12 to 20% too high, which r²SCAN+rVV10's high enthalpies offset. Hypothetical packings were off by 24% in 25 enthalpies and 15% in 6 temperatures, in rev-vdW-DF2. The worst temperature, ZrBr4's, was off by -44%."], "members": [{"member": "Ti2(C8H14NO2)2(OiPr)6 in P-1, hypothetical, packed as its analogue in COD 7028789", "note": "Free TiC17H35NO5 (the monomer) has 1 mode under 15 cm⁻¹ in size. Unless it's only a group's turning, such a mode swings too far in the harmonic model, and each may overstate the pressure two to four times.", "rev-vdW-DF2": 190.7, "r²SCAN-D4": 162.2, "r²SCAN+rVV10": 199.8, "PBE0-D4": 147.9}, {"member": "Zr2(C8H14NO2)2(OiPr)6 in P-1, COD 7028789", "rev-vdW-DF2": 197.5, "r²SCAN-D4": 168.3, "r²SCAN+rVV10": 206.4, "PBE0-D4": 154.8}, {"member": "Hf2(C8H14NO2)2(OiPr)6 in P-1, hypothetical, packed as its analogue in COD 7028789", "rev-vdW-DF2": 196.9, "r²SCAN-D4": 167.0, "r²SCAN+rVV10": 206.1, "PBE0-D4": 153.6}], "agreement": {"margin": 2.0, "all methods": {"on_each_member's_sign": {"agree": 3, "disagree": 0}, "on_each_pair's_order": {"agree": 2, "disagree": 0, "too_close_to_tell": 1}}, "r²SCAN-D4 against rev-vdW-DF2": {"on_each_member's_sign": {"agree": 3, "disagree": 0}, "on_each_pair's_order": {"agree": 2, "disagree": 0, "too_close_to_tell": 1}, "mean_difference": -29.2, "mean_absolute_difference_as_percent_of_the_mean_size": 15.0, "mean_absolute_difference_in_changes_between_members_as_percent_of_their_mean_size": 20.6}, "r²SCAN+rVV10 against rev-vdW-DF2": {"on_each_member's_sign": {"agree": 3, "disagree": 0}, "on_each_pair's_order": {"agree": 2, "disagree": 0, "too_close_to_tell": 1}, "mean_difference": 9.07, "mean_absolute_difference_as_percent_of_the_mean_size": 4.6, "mean_absolute_difference_in_changes_between_members_as_percent_of_their_mean_size": 4.4}, "PBE0-D4 against rev-vdW-DF2": {"on_each_member's_sign": {"agree": 3, "disagree": 0}, "on_each_pair's_order": {"agree": 2, "disagree": 0, "too_close_to_tell": 1}, "mean_difference": -42.9, "mean_absolute_difference_as_percent_of_the_mean_size": 22.0, "mean_absolute_difference_in_changes_between_members_as_percent_of_their_mean_size": 8.8}}}, {"quantity": "the temperature at which the crystal's vapour pressure is 133 Pa, in K", "methods_and_checks": ["Plane-wave PAW DFT in VASP 6.6.1, at 520 eV, without spin–orbit coupling. rev-vdW-DF2 relaxed the crystal, with its cell and in its starting symmetry unless a mode at Γ proved clearly unstable, and the free molecule. r²SCAN-D4, r²SCAN+rVV10 and, in all but the dearest crystals, PBE0-D4 are single points on those structures. The compound is taken to stay this crystal and to evaporate whole: melting, other crystal forms, the loss of a ligand and decomposition weren't calculated, so a value doesn't show that it can be sublimed. Every method shares rev-vdW-DF2's harmonic vibrations. The crystal has no thermal expansion or disorder, which overstates the entropy of sublimation and the pressure. The gas is ideal, with one conformer and any mirror image. Above its melting point the real pressure is the liquid's, which is lower. In a check against measurements, rev-vdW-DF2 met our marks for enthalpies and temperatures, but missed our mark for changes between like compounds. They're mostly halides, carbonyls, cyclopentadienyls and β-diketonates, with no amide or alkoxide. Some vibrations, single points and gases' shapes were redone after its first scores. On 69 measured crystals the enthalpy's mean error was 13% in rev-vdW-DF2, 13% in r²SCAN-D4, 19% in r²SCAN+rVV10 and 11% in PBE0-D4, with biases of +8%, +3%, +17% and +3%. Part of that is the measurements', as two of one compound differ by 13% on average, in the 39 that have several. In rev-vdW-DF2 the change between 92 like pairs was off by 14 kJ/mol (81% of its mean size), with the right sign in 40 of the 53 changes of 10 kJ/mol or more. On 29, the kelvins at which a measured pressure is reached were off by 8%, 12%, 8% and 12%, in that order of methods, and the pressures by a mean 1.0, 1.6, 1.0 and 1.7 powers of ten. For the 16 metal-organics, hypothetical packings included, log10 of the calculated pressure over the measured one averaged +1.2, +1.9, +0.1 and +2.4, and 9 M(acac)3's entropies of sublimation were 12 to 20% too high, which r²SCAN+rVV10's high enthalpies offset. Hypothetical packings were off by 24% in 25 enthalpies and 15% in 6 temperatures, in rev-vdW-DF2. The worst temperature, ZrBr4's, was off by -44%."], "members": [{"member": "Ti2(C8H14NO2)2(OiPr)6 in P-1, hypothetical, packed as its analogue in COD 7028789", "note": "Free TiC17H35NO5 (the monomer) has 1 mode under 15 cm⁻¹ in size. Unless it's only a group's turning, such a mode swings too far in the harmonic model, and each may overstate the pressure two to four times.", "rev-vdW-DF2": 335.0, "r²SCAN-D4": 300.0, "r²SCAN+rVV10": 372.0, "PBE0-D4": 248.0}, {"member": "Hf2(C8H14NO2)2(OiPr)6 in P-1, hypothetical, packed as its analogue in COD 7028789", "rev-vdW-DF2": 455.0, "r²SCAN-D4": 410.0, "r²SCAN+rVV10": 480.0, "PBE0-D4": 383.0}], "agreement": {"margin": 5.0, "all methods": {"on_each_member's_sign": {"agree": 2, "disagree": 0}, "on_each_pair's_order": {"agree": 1, "disagree": 0}}, "r²SCAN-D4 against rev-vdW-DF2": {"on_each_member's_sign": {"agree": 2, "disagree": 0}, "on_each_pair's_order": {"agree": 1, "disagree": 0}, "mean_difference": -40.0, "mean_absolute_difference_as_percent_of_the_mean_size": 10.1, "mean_absolute_difference_in_changes_between_members_as_percent_of_their_mean_size": 8.3}, "r²SCAN+rVV10 against rev-vdW-DF2": {"on_each_member's_sign": {"agree": 2, "disagree": 0}, "on_each_pair's_order": {"agree": 1, "disagree": 0}, "mean_difference": 31.0, "mean_absolute_difference_as_percent_of_the_mean_size": 7.8, "mean_absolute_difference_in_changes_between_members_as_percent_of_their_mean_size": 10.0}, "PBE0-D4 against rev-vdW-DF2": {"on_each_member's_sign": {"agree": 2, "disagree": 0}, "on_each_pair's_order": {"agree": 1, "disagree": 0}, "mean_difference": -79.5, "mean_absolute_difference_as_percent_of_the_mean_size": 20.1, "mean_absolute_difference_in_changes_between_members_as_percent_of_their_mean_size": 12.5}}}]}